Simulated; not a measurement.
{"material": "amorphous Hf₉₃Ti₇ oxide", "family": "amorphous high-κ oxides", "design": {"base": "Hf", "second": "Ti", "second_percent": 7, "third": null, "third_percent": 0, "fourth": null, "fourth_percent": 0, "nitrogen": 0}, "nominal_atomic_percent": {"Hf": 31.0, "O": 66.67, "Ti": 2.33}, "method": "One cell of this glass, which learned potentials quenched from the melt and DFT then relaxed. One cell's values scatter about the glass's. Springs kept the hot anions from pairing. So fast a quench leaves more disorder than a real glass has, and the composition may really crystallise or unmix. VASP then calculated the cells in r²SCAN+rVV10 at one k-point, without spin. A cell counts as relaxed if no force is over 0.15 eV/Å. A learned potential proposes how the ions follow a strain or a field, and directions in which it slides are pinned. That can leave one cell's modulus a fifth too high. The moduli are Voigt's averages, an upper bound. Neighbours are counted within 1.32 times the cation's usual distance to its three nearest anions, and their means are over the cations. The mean bond length averages each kind of bond's median. The formation energy is from the elements' crystals and molecules, whose runs had their own cutoff and k-meshes, with no correction. The electrons' responses are plain r²SCAN's. The spectrum is of independent electrons on a finer mesh, with the empty bands raised by HSE06's shift. Tauc's line is fitted where α is 30,000 to 200,000 per cm, and no gap is given where it ends well below the cells' lowest transitions. The index is at 633 nm, from ε∞ in a finite field, with that spectrum's dispersion.", "check_against_measurements": {"summary": "Against measurements on dense films and bulk glasses of oxides and oxynitrides, this method's mean error, and its root-mean-square error in a change, were: density 1% low and 5% (45 cases); Young's modulus 18% low and 21% (29 cases); index 1% high and 3% (34 cases); dielectric constant κ 3% low and 37% (76 cases); Tauc gap 13% low and 23% (31 cases, and 1 with no value). Over amorphous materials of all sorts, they were 1% high and 2% for 50 bond lengths, and 1% high and 13% for 53 coordination numbers. No formation energy or thermal conductivity was compared.", "properties": {"density": {"bar": "met", "least_change_taken_as_resolved": "12%"}, "Young's modulus": {"bar": "missed, with an error in a change of 21% (23% among films), against a bar of 11% and 64% for predicting no change", "least_change_taken_as_resolved": "26%"}, "refractive index": {"bar": "missed, with an error in a change of 4.1% among films, against a bar of 3.5% and 19% for predicting no change", "least_change_taken_as_resolved": "7%"}, "dielectric constant κ": {"bar": "missed, with an error in a change of 37% (45% among films), against a bar of 15% and 90% for predicting no change", "least_change_taken_as_resolved": "57%"}, "Tauc gap": {"bar": "missed, with an error in a change of 23%, against a bar of 9% and 39% for predicting no change", "least_change_taken_as_resolved": "26%"}, "mean bond length": {"bar": "missed, with an error in a change of 2.7% among films, against a bar of 2% and 22% for predicting no change", "least_change_taken_as_resolved": "4%"}, "mean coordination number": {"bar": "missed, with an error in a change of 13% (15% among films), against a bar of 10% and 69% for predicting no change", "least_change_taken_as_resolved": "17%"}}}, "atoms_in_the_cell": {"Hf": 31, "O": 68, "Ti": 3}, "density_g_per_cm3": 9.003, "youngs_modulus_gpa": 134.814, "mean_coordination": 6.471, "mean_bond_length_angstrom": 2.094, "formation_energy_ev_per_atom": -3.685, "bulk_modulus_gpa": 116.264, "shear_modulus_gpa": 51.584, "failures": [], "structure_from_the_learned_potential": {"cubic_cell_side_angstrom": 10.793, "positions_angstrom": {"Hf": [[9.756, 6.887, 7.875], [2.747, 3.992, 6.172], [9.034, 9.973, 6.506], [1.732, 9.585, 6.844], [0.59, 8.782, 1.903], [3.383, 0.572, 1.418], [3.069, 7.953, 10.475], [0.226, 1.838, 6.855], [3.267, 8.844, 4.106], [1.145, 0.815, 3.721], [9.222, 0.523, 1.274], [0.816, 2.407, 0.185], [7.995, 4.543, 9.845], [6.433, 1.875, 1.515], [5.56, 4.336, 7.751], [3.997, 3.455, 3.163], [8.704, 7.273, 4.008], [3.94, 4.819, 10.712], [6.978, 10.142, 3.996], [4.017, 7.324, 7.6], [1.905, 6.018, 2.866], [3.065, 1.397, 8.567], [0.628, 4.57, 8.879], [5.953, 9.766, 0.029], [10.267, 4.209, 4.973], [0.026, 9.78, 9.553], [8.543, 7.706, 0.247], [9.288, 4.226, 1.846], [5.744, 6.787, 2.486], [7.699, 1.879, 6.973], [4.022, 1.037, 5.423]], "O": [[7.558, 8.975, 9.725], [4.534, 2.641, 1.224], [10.642, 8.922, 7.483], [4.611, 6.527, 0.797], [7.584, 5.756, 3.19], [5.319, 4.991, 3.467], [2.585, 1.283, 10.479], [8.789, 9.183, 4.629], [4.953, 0.422, 9.369], [10.031, 2.34, 1.693], [0.551, 2.46, 4.654], [3.868, 3.278, 8.249], [5.796, 4.616, 9.816], [3.372, 1.459, 3.489], [7.894, 6.563, 9.256], [9.656, 7.622, 2.297], [9.463, 4.903, 8.376], [7.772, 0.62, 2.703], [5.378, 0.14, 1.782], [0.856, 6.312, 7.999], [2.387, 1.921, 6.546], [10.565, 10.534, 2.731], [1.299, 0.144, 8.289], [10.456, 0.823, 10.41], [3.409, 6.201, 9.342], [9.321, 2.915, 6.257], [1.637, 1.711, 1.906], [6.715, 8.076, 3.83], [8.678, 3.628, 3.775], [1.418, 9.327, 0.04], [5.516, 8.729, 7.019], [7.626, 3.371, 0.833], [7.24, 3.187, 8.437], [7.772, 0.511, 5.403], [3.618, 10.657, 7.19], [2.424, 4.652, 4.318], [6.727, 3.893, 5.979], [1.752, 7.107, 1.128], [2.945, 8.106, 5.97], [4.96, 10.17, 4.501], [8.234, 8.11, 7.082], [2.337, 9.956, 2.557], [6.086, 2.608, 3.407], [3.945, 9.517, 0.529], [1.983, 4.13, 10.396], [5.123, 8.348, 9.398], [3.918, 7.201, 3.256], [9.684, 9.441, 0.605], [8.507, 5.742, 0.712], [0.05, 5.033, 3.0], [3.898, 5.449, 6.756], [5.6, 1.343, 6.73], [2.545, 8.518, 8.525], [5.923, 6.322, 7.735], [7.414, 0.569, 0.214], [1.357, 7.859, 3.655], [9.614, 6.14, 5.461], [0.766, 4.069, 6.693], [2.358, 10.495, 5.037], [0.972, 2.541, 8.712], [4.252, 3.066, 5.223], [9.427, 0.877, 7.713], [3.081, 4.704, 1.855], [10.182, 3.999, 10.607], [7.311, 10.589, 7.742], [6.747, 8.234, 1.231], [0.099, 0.041, 5.756], [10.108, 7.78, 9.672]], "Ti": [[5.51, 10.503, 7.753], [6.805, 7.893, 8.336], [6.866, 4.106, 4.183]]}}, "structure_relaxed_by_dft": {"cubic_cell_side_angstrom": 10.766, "positions_angstrom": {"Hf": [[9.764, 6.871, 7.866], [2.762, 3.958, 6.169], [9.051, 9.929, 6.487], [1.73, 9.569, 6.845], [0.535, 8.762, 1.949], [3.181, 0.345, 1.322], [2.982, 7.867, 10.491], [0.24, 1.827, 6.91], [3.241, 8.778, 4.132], [1.112, 0.801, 3.747], [9.179, 0.538, 1.302], [0.784, 2.427, 0.199], [7.934, 4.567, 9.821], [6.399, 1.953, 1.461], [5.56, 4.368, 7.718], [3.97, 3.479, 3.123], [8.698, 7.187, 4.035], [3.974, 4.75, 10.743], [6.997, 10.047, 4.048], [4.0, 7.302, 7.578], [1.843, 5.993, 2.91], [3.142, 1.378, 8.543], [0.678, 4.593, 8.894], [5.955, 9.805, 10.738], [10.215, 4.16, 5.029], [0.053, 9.783, 9.564], [8.525, 7.714, 0.249], [9.241, 4.286, 1.868], [5.75, 6.767, 2.466], [7.664, 1.814, 7.002], [4.024, 1.018, 5.344]], "O": [[7.601, 8.989, 9.701], [4.709, 3.073, 1.141], [10.623, 8.91, 7.512], [4.596, 6.501, 0.804], [7.625, 5.673, 3.137], [5.326, 4.982, 3.465], [2.61, 1.36, 10.445], [8.811, 9.108, 4.626], [4.904, 0.422, 9.303], [9.944, 2.359, 1.719], [0.582, 2.462, 4.68], [3.882, 3.278, 8.181], [5.826, 4.666, 9.754], [3.359, 1.457, 3.374], [7.911, 6.605, 9.204], [9.597, 7.583, 2.3], [9.479, 4.899, 8.436], [7.609, 0.492, 2.646], [5.168, 0.39, 1.444], [0.896, 6.305, 7.936], [2.402, 1.9, 6.556], [10.472, 10.499, 2.79], [1.323, 0.173, 8.296], [10.41, 0.837, 10.409], [3.463, 6.226, 9.317], [9.287, 2.866, 6.302], [1.533, 1.565, 1.87], [6.738, 7.974, 3.851], [8.65, 3.572, 3.805], [1.479, 9.465, 0.146], [5.491, 8.656, 6.813], [7.655, 3.385, 0.785], [7.228, 3.181, 8.406], [7.825, 0.515, 5.375], [3.606, 10.594, 7.136], [2.431, 4.67, 4.333], [6.699, 3.864, 5.971], [1.669, 7.113, 1.146], [2.883, 8.064, 5.986], [4.942, 10.124, 4.363], [8.258, 8.067, 7.018], [2.258, 9.849, 2.625], [6.057, 2.564, 3.385], [4.018, 9.282, 0.618], [2.07, 4.1, 10.328], [5.196, 8.555, 9.164], [3.926, 7.182, 3.245], [9.68, 9.432, 0.628], [8.407, 5.758, 0.701], [10.762, 5.053, 3.088], [3.917, 5.442, 6.725], [5.584, 1.261, 6.67], [2.528, 8.524, 8.557], [5.927, 6.351, 7.723], [7.414, 0.618, 0.186], [1.306, 7.813, 3.709], [9.584, 6.091, 5.541], [0.785, 4.034, 6.713], [2.37, 10.474, 5.026], [0.865, 2.556, 8.747], [4.231, 3.037, 5.167], [9.387, 0.823, 7.742], [2.965, 4.708, 1.858], [10.287, 4.122, 10.723], [7.261, 10.44, 7.661], [6.718, 8.278, 1.231], [0.123, 0.033, 5.771], [10.162, 7.757, 9.702]], "Ti": [[5.445, 10.33, 7.686], [6.846, 7.915, 8.26], [6.846, 4.044, 4.177]]}}, "run_times": ["melt and quench on the learned potential PET-MAD-S 1.6, 4 runs (99 atoms): 3,669 to 5,099 s each on 4 vCPUs (AMD EPYC, Intel Xeon).", "r²SCAN+rVV10 relaxation in VASP, 6 runs (99 to 102 atoms): 439 to 1,669 s each on 16 vCPUs (AMD EPYC, Intel Xeon).", "r²SCAN response to a field in VASP, 4 runs (99 to 102 atoms): 797 to 1,464 s each on 16 vCPUs (AMD EPYC, Intel Xeon).", "r²SCAN+rVV10 force constants in VASP, 4 runs (99 to 102 atoms): 666 to 1,767 s each on 16 vCPUs (AMD EPYC, Intel Xeon).", "r²SCAN+rVV10 elastic constants in VASP, 6 runs (99 to 102 atoms): 1,008 to 3,268 s each on 16 vCPUs (AMD EPYC, Intel Xeon).", "HSE06 levels in VASP, 4 runs (99 to 102 atoms): 192 to 284 s each on 16 vCPUs (AMD EPYC, Intel Xeon).", "r²SCAN optical spectrum in VASP, 4 runs (99 to 102 atoms): 892 to 1,186 s each on 16 vCPUs (AMD EPYC).", "melt and quench on the learned potential PET-MAD-S 1.6 (with VASP's single points, to correct its pressure), 2 runs (102 atoms): 5,356 to 7,250 s each on 4 vCPUs (AMD EPYC)."]}